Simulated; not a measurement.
{"formula": "NiPdV2O8", "space_group": "P-3m1", "property": "Bader charges", "method": {"name": "r²SCAN+U (U = 2.4 eV on Ni and 1 eV on V), with Bader's analysis of the density", "program": "our DFT code", "known_error": "In our tests on over 100 crystals, our DFT code's and VASP's mean charges of an element differed by 0.01 e in the median, and by about 0.3 e at most, in perchlorates, where our DFT code's match a calculation with all the electrons."}, "notes": ["Sites are numbered by element in the order of the structure's list, and are given only where an element's atoms differ by 0.05 e or more.", "A Bader charge is not an oxidation state: in a salt it's usually smaller, and in an alloy it also counts how the atoms share the space.", "Our own script averages the atoms' charges, and gives any maximum of the density on a bond between two like atoms of a non-metal or metalloid to those atoms.", "The remaining notes are on the crystal's structure and ground state.", "In our tests on oxides of divalent Mn or Ni, the gap in r²SCAN with a U was mostly too narrow, by up to 1.8 eV.", "r²SCAN+U can choose the wrong magnetic order, or give one to a crystal that really has none."], "caution": "The crystal's structure or ground state is in some doubt; see the notes after the results.", "structure": {"cell": {"a": 5.577, "c": 5.512}, "sites": [["Ni", "1a", 0, 0, 0], ["Pd", "1b", 0, 0, 0.5], ["V", "2d", "1/3", "2/3", 0.1947], ["O", "2d", "1/3", "2/3", 0.9075], ["O", "6i", 0.154, 0.846, 0.2631]], "relaxed_in": "r²SCAN+U (U = 2.4 eV on Ni and 1 eV on V)", "starting_structure": "a calculated one from the Alexandria database"}, "values": {"mean_charges_e": {"Ni": 1.4, "Pd": 1.64, "V": 2.26, "O": -0.95}, "charges_of_unlike_sites_e": {"O1": -0.77, "O2": -1.0}, "mean_basin_volumes_Å3": {"Ni": 9.0, "Pd": 11.1, "V": 8.0, "O": 14.0}}, "ground_state": {"method": "r²SCAN+U", "program": "our DFT code", "energy_above_hull_meV_per_atom": 133, "magnetic_order": "ferromagnetic", "kind_of_order_is_decided_in_this_method": false}, "notes_on_the_results": {"notes": ["The remaining notes are on the crystal's structure and ground state.", "The magnetic order is undecided, since the lowest states are too close to rank with confidence.", "The gap depends on the order: in r²SCAN+U and on the same k-points, another state, with opposed spins and no net moment, has a gap that is 0.08 eV wider."]}, "run_times": {"this_property": ["Our DFT code, r²SCAN+U single point with Bader charges (12 atoms, 384 k-points, spin-polarised): 48 s on 4 vCPUs (AMD EPYC)."]}}